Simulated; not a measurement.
{"formula": "Sc2Cr4Ga3C3", "space_group": "C2/c", "property": "plasma frequency and Fermi velocity", "method": {"name": "r²SCAN", "program": "The DFT code and BoltzTraP2 26.3.1", "known_error": "In our tests on 28 metals, its plasma frequencies missed the measured ones by 13% in the median and were mostly too high, most of all in the magnets Fe and FeSn, at 1.7 and 2.6 times the measured."}, "notes": ["BoltzTraP2 interpolated the bands from 524 irreducible k-points. The sums over the Fermi surface are at 300 K, without spin–orbit coupling. The plasma frequency is Drude's, unscreened. All electrons are taken to have one mean free path λ, which isn't calculated. Correlations that make electrons heavier are left out.", "These are the figures of the magnetic order that is given, and can change much with that order.", "The remaining notes are on the crystal's structure and ground state.", "r²SCAN can give a metal moments that are too large, or that the real one lacks, and can choose the wrong order."], "values": {"plasma_frequency_eV": 1.58, "rms_fermi_velocity_1e5_m_per_s": 1.88, "resistivity_times_mean_free_path_1e-16_ohm_m2": 42.2, "lowest_plasma_frequency_eV": 1.22, "highest_plasma_frequency_eV": 1.73, "resistivity_times_mean_free_path_along_best_axis_1e-16_ohm_m2": 37.3, "resistivity_times_mean_free_path_along_worst_axis_1e-16_ohm_m2": 56.5}, "structure": {"cell": {"a": 9.04, "b": 5.225, "c": 13.154, "beta": 103.39}, "sites": [["Sc", "8f", 0.0424, 0.0799, 0.8893], ["Cr", "8f", 0.1087, 0.4068, 0.0763], ["Cr", "8f", 0.2296, 0.4213, 0.4237], ["Ga", "4e", 0, 0.4448, 0.25], ["Ga", "8f", 0.2369, 0.1522, 0.2513], ["C", "4c", 0.25, 0.25, 0], ["C", "8f", 0.0867, 0.2604, 0.4999]], "relaxed_in": "r²SCAN", "starting_structure": "a calculated one from the Open Quantum Materials Database"}, "ground_state": {"method": "r²SCAN", "program": "dft", "energy_above_hull_meV_per_atom": 0, "magnetic_order": "antiferromagnetic"}, "notes_on_the_results": {"notes": ["The plasma frequency is 1.73 eV along a, 1.73 along b and 1.22 normal to the ab plane, with a root mean square of 1.58. On their own k-mesh, these sums have 0.34 states per eV and atom at the Fermi level.", "The resistivity times λ is 37.3 × 10⁻¹⁶ Ω m² along b, 37.6 along a and 56.5 normal to the ab plane, with a harmonic mean of 42.2."]}, "run_times": {"this_property": ["r²SCAN single point with band energies, 5 runs (24 atoms, 297 k-points, spin-polarised): from 77 s (bands at 70 k-points) to 4.5 min (bands at 188 k-points) on 16 vCPUs, summing to 15 min.", "BoltzTraP2, band interpolation and Boltzmann transport, 3 runs (24 atoms, 14 bands): from 5 s (524 irreducible k-points) to 9 s (188 irreducible k-points) on 4 vCPUs (Intel Xeon), summing to 20 s.", "Together these used 4.0 vCPU-hours."]}}